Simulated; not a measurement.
{"formula": "Au13Al5", "space_group": "C2/m", "property": "plasma frequency and Fermi velocity", "method": {"name": "r²SCAN", "program": "The DFT code and BoltzTraP2 26.3.1", "known_error": "In our tests on 28 metals, its plasma frequencies missed the measured ones by 13% in the median and were mostly too high, most of all in the magnets Fe and FeSn, at 1.7 and 2.6 times the measured."}, "notes": ["BoltzTraP2 interpolated the bands from 4225 irreducible k-points. The sums over the Fermi surface are at 300 K, without spin–orbit coupling. The plasma frequency is Drude's, unscreened. All electrons are taken to have one mean free path λ, which isn't calculated. Correlations that make electrons heavier are left out."], "values": {"plasma_frequency_eV": 6.25, "rms_fermi_velocity_1e5_m_per_s": 9.91, "resistivity_times_mean_free_path_1e-16_ohm_m2": 13.0, "lowest_plasma_frequency_eV": 5.27, "highest_plasma_frequency_eV": 6.7, "resistivity_times_mean_free_path_along_best_axis_1e-16_ohm_m2": 11.2, "resistivity_times_mean_free_path_along_worst_axis_1e-16_ohm_m2": 17.4}, "structure": {"cell": {"a": 26.324, "b": 4.238, "c": 5.654, "beta": 105.61}, "sites": [["Au", "2a", 0, 0, 0], ["Au", "4i", 0.1051, 0, 0.6408], ["Au", "4i", 0.2122, 0, 0.3234], ["Au", "4i", 0.2209, 0, 0.8257], ["Au", "4i", 0.3411, 0, 0.0172], ["Au", "4i", 0.4218, 0, 0.7094], ["Au", "4i", 0.4622, 0, 0.2493], ["Al", "2c", 0, 0, 0.5], ["Al", "4i", 0.1088, 0, 0.1103], ["Al", "4i", 0.3232, 0, 0.4657]], "relaxed_in": "r²SCAN", "starting_structure": "a calculated one from the Open Quantum Materials Database"}, "ground_state": {"method": "r²SCAN", "program": "dft", "energy_above_hull_meV_per_atom": 52, "magnetic_order": "none"}, "notes_on_the_results": {"notes": ["The plasma frequency is 6.70 eV along b, 6.69 at 4° from c and 5.27 at 4° from the normal to the bc plane, with a root mean square of 6.25. On their own k-mesh, these sums have 0.26 states per eV and atom at the Fermi level.", "The resistivity times λ is 11.2 × 10⁻¹⁶ Ω m² at 2° from c, 12.0 along b and 17.4 at 2° from the normal to the bc plane, with a harmonic mean of 13.0."]}, "run_times": {"this_property": ["r²SCAN single point with band energies, 17 runs (18 atoms, 160 k-points): from 29 s (bands at 85 k-points) to 2.0 min (bands at 603 k-points) on 16 vCPUs (Intel Xeon), summing to 23 min.", "BoltzTraP2, band interpolation and Boltzmann transport, 4 runs (18 atoms, 9 bands): from 11 s (85 irreducible k-points) to 15 s (574 irreducible k-points) on 4 vCPUs (AMD EPYC), summing to 55 s.", "BoltzTraP2, band interpolation and Boltzmann transport (18 atoms, 9 bands, 4,225 irreducible k-points): 46 s on 32 vCPUs (Intel Xeon).", "Together these used 6.5 vCPU-hours."]}}